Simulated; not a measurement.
{"formula": "GaP", "space_group": "F-43m", "property": "the electronic and static permittivities, Born charges and optical vibrations at Γ", "method": {"name": "the dielectric response, starting from the crystal as relaxed in BLYP", "program": "our DFT code", "run_in": "BLYP", "as_run": ["Our DFT code calculated the response to a field and the vibrations at Γ by perturbation theory in BLYP, for the relaxed crystal. The k-mesh may be coarse for the vibrations. It wasn't refined further, since a small error in their forces would change the static permittivity by under 4%."], "by_quantity": ["birefringence: BLYP, of the electrons alone, at long wavelengths; in size", "refractive index: BLYP, of the electrons alone, at long wavelengths"], "in_general": "Perturbation theory gives the electronic permittivity and, except in most magnets, the Born charges. Where it can't take the ground state's functional, another stands in. Harmonic vibrations give the ions' part. Against measurements, r²SCAN's electronic permittivity was typically 5% off (HSE06's 2%), at worst 31% high or 66% low, and the top frequency 3%. Across 120 crystals, r²SCAN's static permittivity was typically 4% off below 20, and 21% above. Our DFT code gives the electrons' response and force constants. A repeat uses VASP. Our own scripts take slopes where runs give only forces or Berry phases, impose symmetry and sum rules, find the modes, and apply Gonze and Lee's formulas.", "caveats": ["In our tests r²SCAN's ε∞ was 7% above measurement in GaAs, but 29% in Cu₂O, whose band edge has d states."]}, "notes": ["Our DFT code calculated the response to a field and the vibrations at Γ by perturbation theory in BLYP, for the relaxed crystal. The k-mesh may be coarse for the vibrations. It wasn't refined further, since a small error in their forces would change the static permittivity by under 4%."], "caution": "Some of these results are doubtful; see the notes after them.", "values": {"electronic_permittivity": 11.29, "static_permittivity": 13.9, "refractive_index": 3.361, "birefringence": 0, "lowest_optical_vibration_at_Γ_in_cm⁻¹": 327, "highest_vibration_at_Γ_without_the_longitudinal_shift_in_cm⁻¹": 327, "highest_vibration_at_Γ_with_the_longitudinal_shift_in_cm⁻¹": 362}, "structure": {"cell": {"a": 5.597}, "sites": [["Ga", "4a", 0, 0, 0], ["P", "4c", 0.25, 0.25, 0.25]], "relaxed_in": "BLYP", "starting_structure": "a measured one from the Crystallography Open Database"}, "notes_on_the_results": {"notes": ["Electronic permittivity ε∞, with the ions held: 11.29. Well below the gap and above the vibrations, the mean gives a refractive index of 3.361. In BLYP, whose gaps are usually too narrow, the least direct gap is only 1.04 eV, so the index and the figures that follow from it may be too large. In our tests r²SCAN's ε∞ was 7% above measurement in GaAs, but 29% in Cu₂O, whose band edge has d states.", "Born charges in e, as means over directions: Ga +2.29, P −2.29.", "Static permittivity, with the ions free and the cell held: 13.9. The ions' part comes from the vibration at 327 cm⁻¹, whose kinetic energy is 69% P and 31% Ga.", "Optical vibrations at Γ, without the longitudinal shift, in cm⁻¹: 327* (×3). Those marked * are infrared-active. With the field that a long polar wave brings, the highest frequency in any direction is 362 cm⁻¹."], "on_the_method": {"caveats": ["In BLYP, whose gaps are usually too narrow, the least direct gap is only 1.04 eV, so the index and the figures that follow from it may be too large."]}}, "run_times": {"this_calculation": ["Our DFT code, BLYP DFPT Γ-point phonons, permittivity and Born charges with their ground state (2 atoms, 8×8×8 k-mesh, 10×10×10 non-uniform k-mesh for the field's response in a reduced basis): 12 s on 4 vCPUs (Intel Xeon)."]}}